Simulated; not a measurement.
{"formula": "BaSnSi3O9", "space_group": "P-6c2", "property": "point defect", "of": {"defect": "La on Ba's site"}, "method": {"name": "r²SCAN supercell at one k-point, searched from several starting structures in PBEsol, relaxed in VASP, given its energies by single points in our DFT code, corrected for its size, and set against HSE06's band edges", "program": "VASP 6.6.1 for the supercells' structures, with our DFT code for their energies, our DFT code for the band edges and the permittivity, and pydefect 0.10.1 for the correction", "known_error": "Twenty donors' levels were 0.15 eV from measured ones on average, but the seven deeper than 0.1 eV were 0.4 off and the worst 1.4; formation energies were 0.5 eV off for Schottky and Frenkel pairs, nearly all in halides, and a like calculation of neutral oxygen vacancies was 0.8 eV off. All those tests but the oxygen vacancies' had VASP's energies for the supercells, and not our DFT code's. The cells weren't relaxed again in our DFT code, which would usually change the energies only slightly."}, "notes": ["Charges from +1 to −1 were calculated, in a supercell of 84 atoms whose images lie 9.9 Å apart. There, at one mean-value k-point, away from Γ, VASP relaxed 13 defect structures with PBEsol, and then, with r²SCAN, the best at each charge that the defect held. A relaxation stops, often at its first step in the second functional, once it is predicted to gain under 4 meV more in the first or 8 meV in the second, and that gain is counted. One that runs out of steps may have up to 50 meV left. The size correction (after Kumagai and Oba) uses a static permittivity of 7.2 to 8.1 by axis.", "Where La has a partly filled d or f shell, its levels are less sure, since r²SCAN misplaces such a shell.", "The remaining notes are on the crystal's structure and ground state.", "The gap in r²SCAN is typically 20 to 30% too narrow, by our tests."], "caution": "Some of these results are doubtful; see the notes after them.", "structure": {"cell": {"a": 6.753, "c": 9.888}, "sites": [["Ba", "2a", 0, 0, 0], ["Sn", "2c", "1/3", "2/3", 0], ["Si", "6k", 0.4479, 0.0503, 0.25], ["O", "6k", 0.4173, 0.2774, 0.25], ["O", "12l", 0.0873, 0.41, 0.1144]], "relaxed_in": "r²SCAN", "starting_structure": "a measured one from the Crystallography Open Database"}, "values": {"host_band_gap_eV": 5.8, "stable_charges": [1, 0], "further_charges_may_be_stable": true, "transition_levels": [{"charges": "+1/0", "above_valence_band_eV": null, "below_conduction_band_eV": null}], "formation_energy_with_fermi_level_at_valence_band_top_eV": {"+1": -2.56, "0": null, "-1": 6.98}, "formation_energy_with_fermi_level_in_mid_gap_eV": 0.33, "growth_for_these_energies": {"favours_the_defect": "most", "chemical_potentials_from_elements_at_0_K_eV": {"La": -5.93, "Ba": -4.86}, "in_equilibrium_with": ["elemental Sn", "solid SiO₂ from the Materials Project", "solid SnO₂ from the Materials Project", "solid La₂Si₂O₇ from the Materials Project"]}, "unpaired_electrons": {"+1": 0, "0": 1}}, "ground_state": {"method": "r²SCAN", "program": "our DFT code", "energy_above_hull_meV_per_atom": 0, "magnetic_order": "none"}, "notes_on_the_results": {"notes": ["Aligned by the mean electrostatic potential, HSE06's valence-band top lies 0.86 eV below r²SCAN's, and its conduction-band bottom 0.29 eV above r²SCAN's, whose gap is 4.65 eV with the supercell's settings. These values leave out spin–orbit coupling, which hardly changes the ground state's gap. Unless it is said below, a deep level stays put while those edges move, so its depth changes by that edge's shift.", "The formation energies and levels are from single points in our DFT code with r²SCAN, at the same k-point, on the structures that VASP relaxed: the perfect cell's and the defect's at charges of +1, 0 and −1, and also as the trapped electron distorts it. The elements' energies are our DFT code's too, as the chemical potentials are. The structures, the spins, the orbitals that decide which states count and the relaxation that follows a capture are VASP's. So are r²SCAN's own gap and band edges above.", "It isn't known whether the defect can turn negative.", "At a charge of +1, it has 6 O at 2.56 Å, where Ba had 6 O at 2.77 Å. At a charge of 0 the defect has the localised electron. 100% of its orbital is on one La. The La's 6 bonds to O, of 2.56 Å, lengthen by 0.16 Å.", "At a charge of −1 it or the atoms near it can rearrange, but the best such structure that was found misses being stable by 0.26 eV where it comes nearest: it has 6 O at 2.20 to 2.65 Å, where Ba had 6 O at 2.77 Å, and 2 O atoms have moved 0.9 to 1.0 Å towards the defect's site.", "The following capture's numbers are only for information, and aren't settled, since the energy of one of its two charges isn't. At a charge of 0 the defect can capture a hole from the valence-band top, which frees 3.49 eV. The atoms then move, by 2.9 amu^½ Å in mass-weighted distance, and give 1.05 eV to phonons, so the emission peaks at 2.44 eV. Of that relaxation, 0.41 eV is the correction for the cell's size, mostly for the ions' polarisation beyond it. The motion and its forces are only those within the cell. By the forces that set off that motion, the phonons' mean energy is 66 meV, and so the Huang–Rhys factor is 16. That makes the band 0.62 eV wide at half its height in the cold, and 0.67 eV at 300 K. The two states' parabolas cross 1.4 eV up, which is the classical barrier to capture without light. Any error in HSE06's gap passes into these energies.", "At a charge of 0 the electron settles on La, whose empty 4f levels r²SCAN puts too low, so that charge's energy and levels aren't settled.", "These numbers aren't settled, and are only for information. With the Fermi level at the valence-band top, the formation energy came out at 0.93 eV at a charge of 0. A localised carrier's energy is from an orbital of the distorted cell without it, and moves with its band edge from r²SCAN to HSE06. Counted from the valence-band top, the runs put the level (+1/0) at 3.49 eV.", "O₂ is taken as no richer than at 1000 K and 1 bar, and all else is at 0 K. With the Fermi level less than 2.56 eV above the valence-band top its energy is below zero, so it would form until it had pushed the Fermi level back.", "Only the nearest neighbours are listed, so longer bonds may be left out. HSE06 often makes so wide a gap too narrow, by a few tenths of an eV or, in the widest, by over 2 eV, so levels may lie further from one edge or both than is given, and one just inside the true gap may be missed. The edges' error also passes into the formation energies of charged states, and of those with a shallow or localised carrier.", "Since r²SCAN puts La's 4f levels too low, the charge of 0 may not be stable at all."]}, "run_times": {"this_property": ["Our DFT code, r²SCAN single point (28 atoms, 48 k-points): 6 s on 16 vCPUs (AMD EPYC).", "Our DFT code, r²SCAN single point, 5 runs (84 atoms, 1 k-point): from 24 s to 94 s (spin-polarised) on 4 vCPUs (Intel Xeon), summing to 4.6 min.", "Our DFT code, HSE06 single point with band energies (28 atoms, 18 k-points, bands at 1 k-point): 85 s on 16 vCPUs (AMD EPYC).", "Our DFT code, r²SCAN single point with band energies, 2 runs (28 atoms, 75 k-points): 21 s (bands at 4 k-points) and 54 s (bands at 13 k-points) on 4 vCPUs.", "Our DFT code, r²SCAN DFPT Γ-point phonons, permittivity and Born charges with their ground state (28 atoms, 48 k-points, further k-points of its own for the field's response): 3.0 min on 4 vCPUs (AMD EPYC 9R45).", "pydefect, finite-size charge corrections, 18 runs: 2 to 4 s each on 4 vCPUs (AMD EPYC), summing to 51 s.", "Its runs, timed or not, include those on the perfect crystal, and any on an element, but not those behind its hull of competing phases."]}}